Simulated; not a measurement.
{"formula": "ScMn2", "space_group": "P6_3/mmc", "property": "relaxed structure and ground state", "method": {"name": "rVV10", "program": "VASP 6.6.1", "in_general": "The crystal is relaxed with density functional theory in VASP, a plane-wave PAW code, using rVV10, a nonlocal van der Waals functional, with spin. DFT starts from a learned potential's guess (PET-MAD or PET-OMat) where that lies near the starting structure, and from the starting structure too where the guess goes far. A few collinear magnetic orders are tried wherever a moment survives, and the relaxation keeps the starting symmetry unless such an order lowers it. All this is at 0 K, for perfectly ordered crystals, without zero-point energy, spin–orbit coupling or a Hubbard U. VASP gives the energies, forces and stresses, and our own optimiser moves the atoms and the cell, with the stress corrected for the finite cutoff.", "caveats": ["This functional's exchange is a GGA's, which makes a magnetic insulator's gap far too narrow, or closes it. In our test rev-vdW-DF2 gave NiCl₂ 1.0 eV, where HSE06 gave 4.2."]}, "notes": ["This functional's exchange is a GGA's, which makes a magnetic insulator's gap far too narrow, or closes it. In our test rev-vdW-DF2 gave NiCl₂ 1.0 eV, where HSE06 gave 4.2."], "caution": "Some of these results are doubtful; see the notes after them.", "values": {"volume_Å3_per_atom": 14.09, "density_g_per_cm3": 6.08, "formation_energy_eV_per_atom": -0.182, "band_gap_eV": 0.0, "magnetic_order": "antiferromagnetic", "net_spin_moment_μB_per_formula_unit": 0.0, "largest_atomic_spin_moment_μB": 1.3}, "structure": {"cell": {"a": 4.894, "c": 8.153}, "sites": [["Sc", "4f", "1/3", "2/3", 0.0636], ["Mn", "2a", 0, 0, 0], ["Mn", "6h", 0.8291, 0.6582, 0.25]], "relaxed_in": "rVV10", "starting_structure": "a calculated one from the Materials Project", "before_relaxation": {"space_group": "P6_3/mmc", "cell": {"a": 5.342, "c": 8.235}, "sites": [["Sc", "4f", "1/3", "2/3", 0.0659], ["Mn", "2a", 0, 0, 0], ["Mn", "6h", 0.829, 0.658, 0.25]]}}, "notes_on_the_results": {"notes": ["Relaxed ScMn₂: space group P6_3/mmc, 12 atoms in the primitive cell, 14.09 Å³ per atom, 6.08 g/cm³", "Neighbours: Sc has 12 Mn (3 at 2.87, 6 at 2.88 and 3 at 2.90 Å) and 4 Sc (3 at 3.01 and 1 at 3.04 Å). Mn1 has 6 Mn at 2.50 Å and 6 Sc at 2.87 Å [icosahedron]. Mn2 has 6 Mn (2 at 2.38, 2 at 2.50 and 2 at 2.51 Å) and 6 Sc (4 at 2.88 and 2 at 2.90 Å) [icosahedron].", "DFT ends in this structure both from the starting structure and from a learned potential's guess.", "Formation energy: −0.182 eV per atom, from hcp Sc (space group P6_3/mmc) and antiferromagnetic γ-Mn (space group I4/mmm, not its usual form).", "Magnetism: antiferromagnetic, with no net moment. Spins are opposed in all of the Mn1–Mn1 pairs at 4.08 Å and in 2/3 at 4.89 Å. The spins form alternating (102) layers, 2.9 Å apart. The moments within atomic spheres, whose radii are about 0.4 of each atom's shortest bond and so grow with it, are Mn1 ±1.30 μB.", "This is the lowest state found from 37 collinear starts. On the structure relaxed from parallel spins, rougher runs with fewer k-points give the states these energies in meV per magnetic atom, by the share of pairs that are opposed: all of Mn1–Mn1 at 4.03 Å and none at 4.90 Å, −8.0; 2/3 of Mn2–Mn2 at 2.39 Å, half of Mn1–Mn2 at 2.48 Å, all of Mn1–Mn1 at 4.03 Å, 53% of Mn2–Mn2 at 4.90 Å and 2/3 of Mn1–Mn1 at 4.90 Å (0.2 to 1.0 μB on Mn), −6.5; no moments, 0. The order that ends lowest has all of Mn1–Mn1 at 4.03 Å and 2/3 at 4.90 Å opposed. With each relaxed and with the full k-points, this state lies 18.6 meV per magnetic atom below the state without moments. The order that is lowest in the list ends 10.4 meV per magnetic atom above this one. The list leaves out further states, from +1.3 up. The atoms that count as magnetic here are 1/4 of the Mn.", "This order ends lower than any in the list, after a relaxation that strains the crystal by up to 1.2%.", "Band gap (rVV10): none, so it is a metal. The density of states at the Fermi level, averaged over about 0.1 eV, is 1.08 per eV per atom."]}, "run_times": {"this_calculation": ["VASP, rVV10 single point, 37 runs (12 atoms): from 91 s (196 k-points, light settings) to 15 min (196 k-points, spin-polarised, light settings) on 16 vCPUs, summing to 4.8 h.", "VASP, rVV10 single point, 7 runs (24 atoms, light settings): from 12 min (96 k-points) to 2.7 h (72 k-points, spin-polarised) on 32 vCPUs, summing to 7.2 h.", "The learned potential PET-OMat, finite-difference Hessian to precondition DFT's relaxation, 21 runs: from 8 s to 17 s (both of those: 24 atoms) on 4 vCPUs, summing to 4.3 min.", "VASP, rVV10 relaxation, 15 runs (12 atoms): from 5.8 min (75 k-points, 4 steps) to 2.6 h (144 k-points, spin-polarised, 11 steps) on 16 vCPUs, summing to 8.9 h.", "VASP, rVV10 relaxation, 5 runs (24 atoms, spin-polarised): from 51 min (60 k-points, 7 steps) to 2.7 h (54 k-points, 17 steps) on 32 vCPUs (AMD EPYC), summing to 8.1 h.", "VASP, rVV10 relaxation, with its SCF unconverged (24 atoms, 54 k-points, spin-polarised): 6.4 h on 32 vCPUs (AMD EPYC).", "VASP, check of an input that wasn't run, unfinished: 1 s on 32 vCPUs (AMD EPYC).", "VASP, rVV10 relaxation, unfinished (24 atoms, 54 k-points, spin-polarised): 10 h on 32 vCPUs (AMD EPYC).", "VASP, rVV10 single point with band energies (24 atoms, 160 k-points, bands at 87 k-points, spin-polarised): 82 min on 32 vCPUs (Intel Xeon).", "Together these used 1277 vCPU-hours."]}}